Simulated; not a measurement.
{"formula": "Mg3Au2Sn", "space_group": "P4/mmm", "property": "optical response and colour of a metal", "method": {"name": "r²SCAN", "program": "dft", "known_error": "In our tests on 21 metals, its reflectance near 633 nm missed the measured one by 4 percentage points in the median, but by 19 to 28 in copper, TiN and AuAl₂, and in an earlier test by 38 in VN."}, "notes": ["The spectrum is that of independent particles, without local fields or spin–orbit coupling. The free electrons' damping isn't calculated, but taken as 0.1 eV. The transitions between bands are smeared by 0.1 eV, and their lifetimes, which would smooth peaks and dips, are left out.", "A reflectance is a flat surface's at normal incidence, and the colour is that of its mirror reflection in daylight. They and ε are means over polarisations. The film is free-standing and has that mean ε, and the sunlight is AM1.5G. The sphere is far smaller than the wavelength, and a value for a range is a mean over photon energy.", "r²SCAN puts the filled d bands of Au too high, so any transitions from them begin too low, in a true metal by some tenths of an eV.", "The lowest plasmon is taken as the first energy at which ε₁ rises through zero with an ε₂ under 2, or under 5 if that zero is sharp. The strongest peak of energy loss can lie far higher. Over 8 eV ε₁ often grazes zero, so the plasmon can be many eV wide, and another zero could have counted. Its energy hasn't been tested against measurement."], "structure": {"cell": {"a": 3.258, "c": 11.04}, "sites": [["Mg", "1a", 0, 0, 0], ["Mg", "2g", 0, 0, 0.2961], ["Au", "2h", 0.5, 0.5, 0.1483], ["Sn", "1d", 0.5, 0.5, 0.5]], "relaxed_in": "r²SCAN", "starting_structure": "a calculated one, made by putting other elements into a structure from the Materials Project or the Crystallography Open Database and relaxing it with the learned potential PET-OMat"}, "values": {"unscreened_plasma_energy_of_free_electrons_eV": 8.49, "least_unscreened_plasma_energy_over_polarisations_eV": 7.19, "polarisation_of_plasmon_and_onset": "across c", "lowest_plasmon_eV": 10.24, "interband_onset_eV": null, "reflectance_percent": {"450 nm": 81, "550 nm": 81, "633 nm": 86, "650 nm": 87}, "permittivity_at_633_nm": {"ε1": -25, "ε2": 11}, "interband_ε2": {"0.5 eV": 91, "0.75 eV": 38, "1 eV": 26, "1.25 eV": 35, "1.5 eV": 25, "2 eV": 9.6, "3 eV": 5.1, "5 eV": 2.2}, "plasmonic_quality_−ε1/ε2_at_633_nm": 2.3, "colour_CIELAB": {"L*": 93, "a*": 3, "b*": 1, "C*": 3}, "sunlight_absorbed_by_an_opaque_piece_percent": 15, "daylight_through_a_10_nm_film_percent": 25, "width_of_hyperbolic_range_eV": 0.0, "absorption_of_a_small_sphere_in_water_um2_per_um3": {"400 to 700 nm": 11, "700 to 1350 nm": 1.5}, "mean_interband_ε2_from_800_to_2500_nm": 38}, "ground_state": {"method": "r²SCAN", "program": "dft", "energy_above_hull_meV_per_atom": 56, "magnetic_order": "none"}, "notes_on_the_results": {"notes": ["The free electrons' plasma energy is 8.49 eV (9.1 across c and 7.2 along c). The plasmon is given for light polarised across c, where the crystal conducts best. With the transitions between bands, the lowest plasmon lies at 10.24 eV, where that polarisation's ε₁ rises through zero and ε₂, with the free electrons' part, is 1.2.", "Up to 8 eV, the mean ε₂ of the transitions between bands has a local peak of 3.4 at 5.6 eV. For light polarised across c, the ε₂ of the transitions between bands is already over 1 at 0.3 eV, the lowest energy that is looked at, so no onset is given. A clear window, in which it stays under 1 just above the plasmon, is looked for only where the plasmon lies under 5 eV.", "At 633 nm, depending on the polarisation, it reflects 89% across c and 81% along c, a contrast of 8 points.", "Between 0.5 and 5 eV, a small sphere of it in water absorbs with its most prominent peak at 4.74 eV, where its cross-section for each volume is 244 μm² per μm³ and ε is −3.2 + 1.7i for the polarisation that absorbs most. The sphere's plasmon needs ε₁ near −3.5 and a small ε₂."]}, "run_times": {"this_property": ["r²SCAN single point with independent-particle optics (6 atoms, 484 k-points, 242-point k-mesh for the optics, 78 bands, k·p interpolation between the k-points): 54 s on 4 vCPUs (AMD EPYC)."]}}